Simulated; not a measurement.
{"formula": "RbBiS2", "space_group": "R-3m", "property": "refractive index and optical absorption", "method": {"name": "r²SCAN with spin–orbit coupling, by independent particles, with the shift that would give HSE06's gap without the coupling, and without excitons, local fields or phonons", "program": "dft", "known_error": "In our tests it missed 15 measured gaps of compounds of Tl, Pb or Bi by 0.4 eV on average, mostly too low, and eight refractive indices were 4% too high."}, "notes": ["Each transition is smeared by 0.1 eV, which limits how well an onset is placed.", "The remaining notes are on the crystal's structure and ground state.", "Without spin–orbit coupling, the gap in r²SCAN+rVV10 of a compound of Pb, Bi or Po can be far wider than the real one, as it is in PbTe and Bi₂Te₃.", "With spin–orbit coupling a gap in r²SCAN+rVV10 is usually too narrow, so it needn't be nearer the real one than the gap without."], "caution": "Some of these results are doubtful; see the notes after them.", "values": {"refractive_index_at_long_wavelengths": 2.83, "electronic_permittivity": 7.98, "refractive_index_at_589_nm": 3.54, "refractive_index_at_589_nm_by_polarisation": {"across c": 3.75, "along c": 3.07}, "birefringence_at_long_wavelengths": 0.298, "birefringence_at_589_nm": 0.688, "abbe_number": null, "onset_of_direct_absorption_at_1_per_μm_eV": 1.97, "onset_above_band_gap_eV": 0.45, "onset_of_direct_absorption_at_10_per_μm_eV": 2.26, "direct_absorption_at_589_nm_per_μm": 3.2, "efficiency_of_an_ideal_solar_cell_0.5_μm_thick_by_direct_absorption_percent": 17.2}, "structure": {"cell": {"a": 4.131, "c": 23.009}, "sites": [["Rb", "3a", 0, 0, 0], ["Bi", "3b", 0, 0, 0.5], ["S", "6c", 0, 0, 0.2345]], "relaxed_in": "r²SCAN+rVV10", "starting_structure": "a calculated one from the Materials Project"}, "ground_state": {"method": "r²SCAN+rVV10", "program": "dft", "energy_above_hull_meV_per_atom": 0, "magnetic_order": "none"}, "notes_on_the_results": {"notes": ["Every transition is moved up by 0.36 eV, which without the coupling would make the least direct gap 2.45 eV, as in HSE06. The coupling narrows r²SCAN's least direct gap by 0.55 eV, to 1.54 eV, which the shift makes 1.91 eV. It narrows r²SCAN's band gap by 0.54 eV, and the same change turns the 2.06 eV in HSE06 into 1.52 eV.", "The absorption at 589 nm is rough: near that height above the edge, a sum on this k-mesh without the coupling is up to 40% off the converged absorption. The absorption that is given below without the coupling is the converged one.", "The polarisations' onsets lie close together: their spread, from where one reaches 1 per μm to where all do, is 0.01 eV.", "Up to 9 eV, the mean ε₂, smoothed, has peaks of 12 at 3.7 eV, 11 at 5.6 eV and 2.6 at 7.9 eV.", "Light of 589 nm lies above the direct gap, so the index there is the real part of a complex one, which we haven't tested and which can change fast with the wavelength. The mean index rises by 0.2492 from 656 to 486 nm, for an Abbe number of 10.2, which doesn't count, since the crystal absorbs at or near those wavelengths.", "Sunlight (AM1.5G) offers 28.3 mA/cm² above the band gap of 1.52 eV, of which a film 500 nm thick on a mirror, with no reflection at its front, absorbs 15.5 by direct transitions. With only the radiative loss of a perfect absorber with that gap, a film's efficiency would be 17.2%. With so indirect a gap a real film also absorbs with a phonon's help, as silicon does, and could be far more efficient.", "Without the coupling, by the same functional and shift, absorption would reach 1 per μm at 2.68 eV, which is 0.62 eV above its band gap of 2.06 eV; the spread between polarisations would be 0.23 eV; the index at 589 nm would be 2.99; a film's efficiency would be 7.8%.", "The remaining notes are on the crystal's structure and ground state.", "Learned potentials relaxed some other structures of this formula and put them higher, and DFT didn't calculate them, so one may still be lower."]}, "run_times": {"this_property": ["r²SCAN single point, 2 runs (4 atoms): 6 s (100 k-points) and 7 s (392 k-points) on 4 vCPUs (AMD EPYC).", "r²SCAN single point with band energies, 2 runs (4 atoms, 100 k-points): 7 s (bands at 66 k-points) and 8 s (bands at 69 k-points) on 4 vCPUs (AMD EPYC).", "HSE06 single point with band energies (4 atoms, 100 k-points, bands at 5 k-points): 7 s on 16 vCPUs (AMD EPYC).", "r²SCAN+SOC single point with band energies (4 atoms, 100 k-points, with a search for the band edges over many further k-points): 9 s on 16 vCPUs (AMD EPYC).", "r²SCAN+SOC single point with independent-particle optics (4 atoms, 256 k-points, 32,000-point k-mesh for the optics, 42 empty bands): 8.1 min on 32 vCPUs (AMD EPYC).", "r²SCAN single point with independent-particle optics (4 atoms, 256 k-points, 32,000-point k-mesh for the optics, 21 empty bands): 90 s on 16 vCPUs (AMD EPYC).", "r²SCAN single point with independent-particle optics (4 atoms, 196 k-points, 21 empty bands): 35 s on 4 vCPUs (AMD EPYC).", "Together these used 4.9 vCPU-hours."]}}